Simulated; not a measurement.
{"formula": "NaPbVF6", "space_group": "P-31c", "property": "Bader charges", "method": {"name": "r²SCAN+U (U = 1 eV on V), with Bader's analysis of the density", "program": "our DFT code", "known_error": "In our tests on over 100 crystals, our DFT code's and VASP's mean charges of an element differed by 0.01 e in the median, and by about 0.3 e at most, in perchlorates, where our DFT code's match a calculation with all the electrons."}, "notes": ["A Bader charge is not an oxidation state: in a salt it's usually smaller, and in an alloy it also counts how the atoms share the space.", "Our own script averages the atoms' charges, and gives any maximum of the density on a bond between two like atoms of a non-metal or metalloid to those atoms.", "The values leave out spin–orbit coupling.", "The remaining notes are on the crystal's structure and ground state.", "In our tests on five chlorides and bromides, the gap in r²SCAN with a U was up to 1.5 eV too narrow. We have tested no fluoride, whose gap may be several eV too narrow.", "r²SCAN+U can choose the wrong magnetic order, or give one to a crystal that really has none."], "caution": "The crystal's structure or ground state is in some doubt; see the notes after the results.", "values": {"mean_charges_e": {"Na": 0.9, "Pb": 1.66, "V": 2.12, "F": -0.78}, "mean_basin_volumes_Å3": {"Na": 7.9, "Pb": 22.6, "V": 7.7, "F": 16.2}}, "structure": {"cell": {"a": 5.587, "c": 10.096}, "sites": [["Na", "2c", "1/3", "2/3", 0.25], ["Pb", "2b", 0, 0, 0], ["V", "2d", "2/3", "1/3", 0.25], ["F", "12i", 0.0422, 0.3811, 0.6415]], "relaxed_in": "r²SCAN+U (U = 1 eV on V)", "starting_structure": "a calculated one from the Alexandria database"}, "ground_state": {"method": "r²SCAN+U", "program": "our DFT code", "energy_above_hull_meV_per_atom": 14, "magnetic_order": "ferromagnetic", "kind_of_order_is_decided_in_this_method": false}, "notes_on_the_results": {"notes": ["The remaining notes are on the crystal's structure and ground state.", "Another structure of this formula, one built by analogy with a form of NaSrVF₆, in space group P2_12_12_1, lies 12 meV per atom below the crystal.", "The magnetic order is undecided, since the lowest states are too close to rank with confidence.", "The gap depends on the order: in r²SCAN+U and on the same k-points, another state, with opposed spins and no net moment, has a gap that is 0.13 eV wider."]}, "run_times": {"this_property": ["Our DFT code, r²SCAN+U single point with Bader charges (18 atoms, 196 k-points, spin-polarised): 18 s on 16 vCPUs (Intel Xeon)."]}}